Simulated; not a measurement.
{"formula": "Li2In2SiSe6", "space_group": "Cc", "property": "relaxed structure and ground state", "method": {"name": "PBEsol", "program": "VASP 6.6.1", "in_general": "The crystal is relaxed with density functional theory in VASP, a plane-wave PAW code, using PBEsol, a GGA functional, with spin. DFT starts from a learned potential's guess (PET-MAD or PET-OMat) where that lies near the starting structure, and from the starting structure too where the guess goes far. A few collinear magnetic orders are tried wherever a moment survives, and the relaxation keeps the starting symmetry unless such an order lowers it. All this is at 0 K, for perfectly ordered crystals, without zero-point energy, spin–orbit coupling, a Hubbard U or long-range dispersion forces. VASP gives the energies, forces and stresses, and our own optimiser moves the atoms and the cell, with the stress corrected for the finite cutoff."}, "structure": {"cell": {"a": 12.61, "b": 7.354, "c": 12.563, "beta": 110.11}, "sites": [["Li", "4a", 0, 0.1022, 0], ["Li", "4a", 0.213, 0.3078, 0.6675], ["In", "4a", 0.0242, 0.4029, 0.3148], ["In", "4a", 0.3448, 0.0693, 0.0112], ["Si", "4a", 0.2769, 0.2307, 0.2533], ["Se", "4a", 0.0199, 0.2534, 0.5005], ["Se", "4a", 0.1973, 0.2673, 0.0631], ["Se", "4a", 0.2049, 0.0237, 0.8028], ["Se", "4a", 0.235, 0.4771, 0.3411], ["Se", "4a", 0.397, 0.2359, 0.6228], ["Se", "4a", 0.4673, 0.249, 0.3019]], "relaxed_in": "PBEsol", "starting_structure": "a measured one from the Crystallography Open Database", "before_relaxation": {"space_group": "Cc", "cell": {"a": 12.621, "b": 7.379, "c": 12.58, "beta": 109.7}, "sites": [["Li", "4a", 0, 0.099, 0], ["Li", "4a", 0.2094, 0.312, 0.6569], ["In", "4a", 0.0208, 0.4053, 0.3112], ["In", "4a", 0.3433, 0.0672, 0.0079], ["Si", "4a", 0.2745, 0.2318, 0.2524], ["Se", "4a", 0.0157, 0.2563, 0.4948], ["Se", "4a", 0.1995, 0.2632, 0.0634], ["Se", "4a", 0.2034, 0.0186, 0.8032], ["Se", "4a", 0.2287, 0.4793, 0.3331], ["Se", "4a", 0.3962, 0.2323, 0.6213], ["Se", "4a", 0.4631, 0.2473, 0.3029]]}}, "values": {"volume_Å3_per_atom": 24.86, "density_g_per_cm3": 4.53, "formation_energy_eV_per_atom": -0.732, "band_gap_eV": 1.45, "least_direct_gap_eV": 1.45, "magnetic_order": "none"}, "measured": ["Measured at an unlisted temperature: a = 12.621 Å, b = 7.379 Å, c = 12.580 Å and β = 109.70° (Yin et al., Inorganic Chemistry, 2012; COD 4329225). The relaxed volume is 0.8% smaller. In the measured cell, the relaxed fractional coordinates put every atom within 0.10 Å of its measured place."], "notes_on_the_results": {"notes": ["Relaxed Li₂In₂SiSe₆: space group Cc, 22 atoms in the primitive cell, 24.86 Å³ per atom, 4.53 g/cm³", "Neighbours: Li1 has 5 Se (2 at 2.62, 2 at 2.63 and 1 at 3.30 Å) [distorted LiSe₅ trigonal bipyramid; 1 more Se at 3.90 Å]. Li2 has 5 Se (4 at 2.62 to 2.72 and 1 at 3.37 Å) [1 more Se at 4.03 Å]. In1 and In2 have 4 Se at 2.60 to 2.63 Å [InSe₄, with angles of 92 to 118°]. Si has 4 Se (1 at 2.26, 2 at 2.27 and 1 at 2.28 Å) [SiSe₄ tetrahedron, angles 103 to 118°]. Se1 and Se5 have 2 In at 2.60 to 2.61 Å and 2 Li at 2.62 to 2.64 Å. Se2 and Se4 have 1 Si at 2.27 to 2.28 Å, 1 In at 2.61 to 2.62 Å and 2 Li (1 at 2.63 and 1 at 3.30 to 3.37 Å). Se3 and Se6 have 1 Si at 2.26 to 2.27 Å, 1 In at 2.63 Å and 1 Li at 2.62 to 2.72 Å. The shortest Li–Si distance is 3.57 Å, In–Si 3.63 Å, In–In 3.88 Å and Li–In 3.98 Å.", "DFT ends in this structure both from the starting structure and from a learned potential's guess.", "Formation energy: −0.732 eV per atom, from bcc Li (space group Im-3m), tetragonal In (space group I4/mmm), Si (space group Fd-3m) and trigonal Se (space group P3_121).", "Magnetism: no moments survive from a start with parallel spins.", "Band gap (PBEsol): 1.45 eV, direct, at Γ."]}, "run_times": {"this_calculation": ["The learned potential PET-MAD, first guess at the structure, which DFT may not use (22 atoms): 19 s on 4 vCPUs (AMD EPYC).", "VASP, PBEsol single point, 3 runs (22 atoms): from 53 s (15 k-points, spin-polarised, light settings) to 2.2 min (32 k-points) on 32 vCPUs, summing to 4.2 min.", "The learned potential PET-OMat, finite-difference Hessian to precondition DFT's relaxation, 2 runs (22 atoms): 17 s each on 4 vCPUs (AMD EPYC).", "VASP, PBEsol relaxation, 2 runs (22 atoms): 2.3 min (9 k-points, 5 steps) and 3.7 min (15 k-points, 4 steps) on 32 vCPUs (AMD EPYC).", "VASP, PBEsol single point with band energies (22 atoms, 24 k-points, bands at 59 k-points): 5.3 min on 32 vCPUs (AMD EPYC).", "Together these used 8.3 vCPU-hours."]}}